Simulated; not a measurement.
{"material": "amorphous Hf₀.₈La₀.₂O₁.₃₈N₀.₃₅ on 4H-SiC", "family": "amorphous insulators on GaN and silicon carbide", "design": {"channel": "4H-SiC", "host": "Hf", "guest": "La", "share": 0.2, "nitrogen": 0.2}, "what": "one periodic stack of amorphous Hf₀.₈La₀.₂O₁.₃₈N₀.₃₅ and 4H-SiC(0001), with two interfaces", "formula": "Hf28La7C120H24N15O56Si120", "method": "Quenched from the melt with the learned potential PET-MAD, and partly relaxed in r²SCAN with the channel's inner planes held. The barriers use this stack's line-up, HSE06 edges for the channel, and dielectric-dependent PBE0 edges for the vibrating glass. The channel is two mirrored halves, whose backs are capped with hydrogen and face each other across a gap.", "check_against_measurements": {"summary": "Barriers for holes were compared with 18 photoemission values from three groups, mostly of simple oxides on GaN. A change of insulator within one group's values was 0.63 eV off, against 1.03 eV for predicting no change, but among the metal oxides alone it was hardly better than predicting no change. Barriers for electrons failed the same check (1.6 eV off, no better than no change), and oxynitrides, the interface's own dipole and the other properties are unchecked.", "properties": {"barrier for holes": {"bar": "missed, with an error in a change of 0.63 eV, where 0.5 was allowed and predicting no change gives 1.03", "least_change_taken_as_resolved": "0.65 eV"}}, "failed": {"barrier for electrons": "an error in a change of 1.63 eV, against a bar of 0.50 and 1.60 for predicting no change"}}, "known_limit": "Against 12 measured cases on GaN and SiC, ten of this method's conduction edges were within about 0.8 eV, as often high as low. MgO's was about 3 eV too low, and that of an oxide of Al and Ti 1.5 eV too high. So a change in the barrier for electrons between insulators was no better than predicting none.", "caveats": ["By our own rule, a cell is partly crystallised if its cations' strongest Bragg peak is over half a perfect crystal's. Glassy ones have 0.15 to 0.4 of it, and some lie between.", "The hybrid's gaps of these glasses can miss those of real films by about 2 eV either way. Silica's is 9.9 eV against a measured 8.9 (Afanas'ev and Stesmans, 2000), and MgO's barriers on GaN are 2.3 eV for holes and 0.1 for electrons, against a measured 1.2 and 2.8 (Supardan and colleagues, 2019)."], "against_photoemission": "This very pair wasn't compared. In the check's HfO₂ on 4H-SiC, the insulator's conduction edge over the channel's valence edge is 0.23 eV above one group's measured value, and the barrier for holes is 0.57 eV above one group's measured value. Nitrogen moves the valence edge, and this design may miss by another amount.", "quench_ps": 13.8, "partly_crystallised": false, "strongest_bragg_peak_of_the_cations": 0.443, "barriers_ev": {"electrons": 0.169, "holes": 1.345}, "r2scan_gap_at_one_k_point_ev": 2.484, "largest_force_left_ev_angstrom": 0.276, "structure_from_learned_potential": {"lattice_angstrom": [[9.228, 5.328, 0.0], [-9.228, 5.328, 0.0], [0.0, 0.0, 44.498]], "sites_fractional": [["Si", 0.0033, 0.5105, 0.6155], ["Si", 0.1621, 0.8366, 0.6175], ["Si", 0.9975, 0.0004, 0.6165], ["Si", 0.1516, 0.3305, 0.6162], ["Si", 0.3325, 0.6754, 0.6162], ["Si", 0.3281, 0.1781, 0.6183], ["Si", 0.4938, 0.5054, 0.6134], ["Si", 0.6627, 0.8354, 0.6157], ["Si", 0.493, 0.0054, 0.6148], ["Si", 0.6588, 0.3367, 0.6172], ["Si", 0.8289, 0.6705, 0.6168], ["Si", 0.8249, 0.1623, 0.6159], ["C", 0.1673, 0.6745, 0.6015], ["C", 0.3258, 0.0063, 0.6032], ["C", 0.1607, 0.169, 0.602], ["C", 0.3236, 0.5017, 0.6022], ["C", 0.4985, 0.8385, 0.6015], ["C", 0.4955, 0.3383, 0.6015], ["C", 0.6644, 0.6702, 0.6016], ["C", 0.8304, 0.0002, 0.6019], ["C", 0.6628, 0.1702, 0.6021], ["C", 0.831, 0.5042, 0.6034], ["C", 0.9962, 0.8335, 0.6024], ["C", 0.99, 0.3353, 0.6022], ["Si", 0.1671, 0.6685, 0.5592], ["Si", 0.3313, 0.0012, 0.56], ["Si", 0.166, 0.167, 0.5597], ["Si", 0.331, 0.4999, 0.5594], ["Si", 0.4998, 0.8342, 0.5592], ["Si", 0.499, 0.3336, 0.5593], ["Si", 0.667, 0.6675, 0.5591], ["Si", 0.8329, 0.0001, 0.5594], ["Si", 0.6663, 0.1675, 0.5595], ["Si", 0.8329, 0.5008, 0.5599], ["Si", 0.9996, 0.8331, 0.5596], ["Si", 0.9981, 0.3334, 0.5594], ["C", 0.1667, 0.5, 0.5453], ["C", 0.3333, 0.8333, 0.5453], ["C", 0.1667, 1.0, 0.5453], ["C", 0.3333, 0.3333, 0.5453], ["C", 0.5, 0.6667, 0.5453], ["C", 0.5, 0.1667, 0.5453], ["C", 0.6667, 0.5, 0.5453], ["C", 0.8333, 0.8333, 0.5453], ["C", 0.6667, 1.0, 0.5453], ["C", 0.8333, 0.3333, 0.5453], ["C", 0.0, 0.6667, 0.5453], ["C", 0.0, 0.1667, 0.5453], ["Si", 0.1667, 0.5, 0.5027], ["Si", 0.3333, 0.8333, 0.5027], ["Si", 0.1667, 1.0, 0.5027], ["Si", 0.3333, 0.3333, 0.5027], ["Si", 0.5, 0.6667, 0.5027], ["Si", 0.5, 0.1667, 0.5027], ["Si", 0.6667, 0.5, 0.5027], ["Si", 0.8333, 0.8333, 0.5027], ["Si", 0.6667, 1.0, 0.5027], ["Si", 0.8333, 0.3333, 0.5027], ["Si", 0.0, 0.6667, 0.5027], ["Si", 0.0, 0.1667, 0.5027], ["C", 0.1667, 0.6667, 0.4885], ["C", 0.3333, 0.0, 0.4885], ["C", 0.1667, 0.1667, 0.4885], ["C", 0.3333, 0.5, 0.4885], ["C", 0.5, 0.8333, 0.4885], ["C", 0.5, 0.3333, 0.4885], ["C", 0.6667, 0.6667, 0.4885], ["C", 0.8333, 0.0, 0.4885], ["C", 0.6667, 0.1667, 0.4885], ["C", 0.8333, 0.5, 0.4885], ["C", 0.0, 0.8333, 0.4885], ["C", 0.0, 0.3333, 0.4885], ["Si", 0.1667, 0.6667, 0.4461], ["Si", 0.3333, 0.0, 0.4461], ["Si", 0.1667, 0.1667, 0.4461], ["Si", 0.3333, 0.5, 0.4461], ["Si", 0.5, 0.8333, 0.4461], ["Si", 0.5, 0.3333, 0.4461], ["Si", 0.6667, 0.6667, 0.4461], ["Si", 0.8333, 0.0, 0.4461], ["Si", 0.6667, 0.1667, 0.4461], ["Si", 0.8333, 0.5, 0.4461], ["Si", 0.0, 0.8333, 0.4461], ["Si", 0.0, 0.3333, 0.4461], ["C", 1.0, 0.5, 0.4321], ["C", 0.1667, 0.8333, 0.4321], ["C", 0.0, 0.0, 0.4321], ["C", 0.1667, 0.3333, 0.4321], ["C", 0.3333, 0.6667, 0.4321], ["C", 0.3333, 0.1667, 0.4321], ["C", 0.5, 0.5, 0.4321], ["C", 0.6667, 0.8333, 0.4321], ["C", 0.5, 1.0, 0.4321], ["C", 0.6667, 0.3333, 0.4321], ["C", 0.8333, 0.6667, 0.4321], ["C", 0.8333, 0.1667, 0.4321], ["Si", 1.0, 0.5, 0.3895], ["Si", 0.1667, 0.8333, 0.3895], ["Si", 0.0, 0.0, 0.3895], ["Si", 0.1667, 0.3333, 0.3895], ["Si", 0.3333, 0.6667, 0.3895], ["Si", 0.3333, 0.1667, 0.3895], ["Si", 0.5, 0.5, 0.3895], ["Si", 0.6667, 0.8333, 0.3895], ["Si", 0.5, 1.0, 0.3895], ["Si", 0.6667, 0.3333, 0.3895], ["Si", 0.8333, 0.6667, 0.3895], ["Si", 0.8333, 0.1667, 0.3895], ["C", 0.1667, 0.6667, 0.3753], ["C", 0.3333, 0.0, 0.3753], ["C", 0.1667, 0.1667, 0.3753], ["C", 0.3333, 0.5, 0.3753], ["C", 0.5, 0.8333, 0.3753], ["C", 0.5, 0.3333, 0.3753], ["C", 0.6667, 0.6667, 0.3753], ["C", 0.8333, 0.0, 0.3753], ["C", 0.6667, 0.1667, 0.3753], ["C", 0.8333, 0.5, 0.3753], ["C", 0.0, 0.8333, 0.3753], ["C", 0.0, 0.3333, 0.3753], ["H", 0.1667, 0.6667, 0.3513], ["H", 0.3333, 0.0, 0.3513], ["H", 0.1667, 0.1667, 0.3513], ["H", 0.3333, 0.5, 0.3513], ["H", 0.5, 0.8333, 0.3513], ["H", 0.5, 0.3333, 0.3513], ["H", 0.6667, 0.6667, 0.3513], ["H", 0.8333, 0.0, 0.3513], ["H", 0.6667, 0.1667, 0.3513], ["H", 0.8333, 0.5, 0.3513], ["H", 0.0, 0.8333, 0.3513], ["H", 0.0, 0.3333, 0.3513], ["Si", 1.0, 0.4939, 0.9996], ["Si", 0.1692, 0.8291, 0.0012], ["Si", 0.0031, 0.9984, 0.9995], ["Si", 0.1662, 0.3331, 0.0007], ["Si", 0.3356, 0.6634, 0.002], ["Si", 0.3371, 0.1654, 0.9991], ["Si", 0.4997, 0.4973, 0.9992], ["Si", 0.6695, 0.8343, 0.9984], ["Si", 0.5, 0.9954, 0.9999], ["Si", 0.668, 0.3329, 0.0009], ["Si", 0.8394, 0.6693, 0.9984], ["Si", 0.8353, 0.1652, 0.9995], ["C", 0.1664, 0.6614, 0.0142], ["C", 0.3351, 0.998, 0.0139], ["C", 0.1698, 0.167, 0.013], ["C", 0.3343, 0.4972, 0.0148], ["C", 0.5021, 0.8317, 0.0143], ["C", 0.5012, 0.3325, 0.014], ["C", 0.6686, 0.666, 0.0122], ["C", 0.8357, 0.9988, 0.0136], ["C", 0.6662, 0.1638, 0.0135], ["C", 0.8358, 0.4996, 0.0136], ["C", 0.0038, 0.8329, 0.0144], ["C", 0.9999, 0.3308, 0.0146], ["Si", 0.166, 0.6654, 0.0568], ["Si", 0.3337, 1.0, 0.0566], ["Si", 0.1672, 0.1667, 0.0561], ["Si", 0.3336, 0.4994, 0.0569], ["Si", 0.5008, 0.8334, 0.0567], ["Si", 0.5001, 0.3334, 0.0565], ["Si", 0.6672, 0.6668, 0.0556], ["Si", 0.8337, 0.9996, 0.0562], ["Si", 0.6664, 0.1659, 0.0564], ["Si", 0.8339, 0.5003, 0.0563], ["Si", 0.0003, 0.8332, 0.0565], ["Si", 0.9998, 0.3329, 0.0568], ["C", 0.1667, 0.5, 0.0706], ["C", 0.3333, 0.8333, 0.0706], ["C", 0.1667, 1.0, 0.0706], ["C", 0.3333, 0.3333, 0.0706], ["C", 0.5, 0.6667, 0.0706], ["C", 0.5, 0.1667, 0.0706], ["C", 0.6667, 0.5, 0.0706], ["C", 0.8333, 0.8333, 0.0706], ["C", 0.6667, 1.0, 0.0706], ["C", 0.8333, 0.3333, 0.0706], ["C", 0.0, 0.6667, 0.0706], ["C", 0.0, 0.1667, 0.0706], ["Si", 0.1667, 0.5, 0.1132], ["Si", 0.3333, 0.8333, 0.1132], ["Si", 0.1667, 1.0, 0.1132], ["Si", 0.3333, 0.3333, 0.1132], ["Si", 0.5, 0.6667, 0.1132], ["Si", 0.5, 0.1667, 0.1132], ["Si", 0.6667, 0.5, 0.1132], ["Si", 0.8333, 0.8333, 0.1132], ["Si", 0.6667, 1.0, 0.1132], ["Si", 0.8333, 0.3333, 0.1132], ["Si", 0.0, 0.6667, 0.1132], ["Si", 0.0, 0.1667, 0.1132], ["C", 0.1667, 0.6667, 0.1273], ["C", 0.3333, 0.0, 0.1273], ["C", 0.1667, 0.1667, 0.1273], ["C", 0.3333, 0.5, 0.1273], ["C", 0.5, 0.8333, 0.1273], ["C", 0.5, 0.3333, 0.1273], ["C", 0.6667, 0.6667, 0.1273], ["C", 0.8333, 0.0, 0.1273], ["C", 0.6667, 0.1667, 0.1273], ["C", 0.8333, 0.5, 0.1273], ["C", 0.0, 0.8333, 0.1273], ["C", 0.0, 0.3333, 0.1273], ["Si", 0.1667, 0.6667, 0.1698], ["Si", 0.3333, 0.0, 0.1698], ["Si", 0.1667, 0.1667, 0.1698], ["Si", 0.3333, 0.5, 0.1698], ["Si", 0.5, 0.8333, 0.1698], ["Si", 0.5, 0.3333, 0.1698], ["Si", 0.6667, 0.6667, 0.1698], ["Si", 0.8333, 0.0, 0.1698], ["Si", 0.6667, 0.1667, 0.1698], ["Si", 0.8333, 0.5, 0.1698], ["Si", 0.0, 0.8333, 0.1698], ["Si", 0.0, 0.3333, 0.1698], ["C", 1.0, 0.5, 0.1838], ["C", 0.1667, 0.8333, 0.1838], ["C", 0.0, 0.0, 0.1838], ["C", 0.1667, 0.3333, 0.1838], ["C", 0.3333, 0.6667, 0.1838], ["C", 0.3333, 0.1667, 0.1838], ["C", 0.5, 0.5, 0.1838], ["C", 0.6667, 0.8333, 0.1838], ["C", 0.5, 1.0, 0.1838], ["C", 0.6667, 0.3333, 0.1838], ["C", 0.8333, 0.6667, 0.1838], ["C", 0.8333, 0.1667, 0.1838], ["Si", 1.0, 0.5, 0.2263], ["Si", 0.1667, 0.8333, 0.2263], ["Si", 0.0, 0.0, 0.2263], ["Si", 0.1667, 0.3333, 0.2263], ["Si", 0.3333, 0.6667, 0.2263], ["Si", 0.3333, 0.1667, 0.2263], ["Si", 0.5, 0.5, 0.2263], ["Si", 0.6667, 0.8333, 0.2263], ["Si", 0.5, 1.0, 0.2263], ["Si", 0.6667, 0.3333, 0.2263], ["Si", 0.8333, 0.6667, 0.2263], ["Si", 0.8333, 0.1667, 0.2263], ["C", 0.1667, 0.6667, 0.2405], ["C", 0.3333, 0.0, 0.2405], ["C", 0.1667, 0.1667, 0.2405], ["C", 0.3333, 0.5, 0.2405], ["C", 0.5, 0.8333, 0.2405], ["C", 0.5, 0.3333, 0.2405], ["C", 0.6667, 0.6667, 0.2405], ["C", 0.8333, 0.0, 0.2405], ["C", 0.6667, 0.1667, 0.2405], ["C", 0.8333, 0.5, 0.2405], ["C", 0.0, 0.8333, 0.2405], ["C", 0.0, 0.3333, 0.2405], ["H", 0.1667, 0.6667, 0.2646], ["H", 0.3333, 0.0, 0.2646], ["H", 0.1667, 0.1667, 0.2646], ["H", 0.3333, 0.5, 0.2646], ["H", 0.5, 0.8333, 0.2646], ["H", 0.5, 0.3333, 0.2646], ["H", 0.6667, 0.6667, 0.2646], ["H", 0.8333, 0.0, 0.2646], ["H", 0.6667, 0.1667, 0.2646], ["H", 0.8333, 0.5, 0.2646], ["H", 0.0, 0.8333, 0.2646], ["H", 0.0, 0.3333, 0.2646], ["N", 0.3738, 0.8254, 0.7088], ["O", 0.4575, 0.5258, 0.8984], ["Hf", 0.1335, 0.0976, 0.7432], ["Hf", 0.7657, 0.8451, 0.7442], ["O", 0.0252, 0.5815, 0.7788], ["Hf", 0.3052, 0.3309, 0.8702], ["O", 0.1621, 0.3482, 0.9634], ["O", 0.0518, 0.9748, 0.9009], ["N", 0.8545, 0.8971, 0.7911], ["O", 0.7598, 0.3902, 0.7295], ["O", 0.2848, 0.5355, 0.7049], ["La", 0.8429, 0.352, 0.6801], ["O", 0.6071, 0.1144, 0.7021], ["N", 0.9961, 0.99, 0.6548], ["Hf", 0.5509, 0.9149, 0.6815], ["O", 0.9927, 0.4767, 0.9618], ["O", 0.4859, 0.0071, 0.6512], ["N", 0.6458, 0.3334, 0.6551], ["O", 0.312, 0.1043, 0.7189], ["O", 0.0408, 0.515, 0.717], ["La", 0.2231, 0.5776, 0.8097], ["Hf", 0.506, 0.2327, 0.9302], ["O", 0.1824, 0.8236, 0.9639], ["Hf", 0.1095, 0.3782, 0.7354], ["Hf", 0.0419, 0.8587, 0.9359], ["O", 0.1779, 0.3292, 0.9072], ["N", 0.6676, 0.7375, 0.8647], ["O", 0.1824, 0.9721, 0.77], ["Hf", 0.2501, 0.0094, 0.8715], ["N", 0.0662, 0.2179, 0.7691], ["Hf", 0.845, 0.5092, 0.9374], ["O", 0.6704, 0.3413, 0.9636], ["O", 0.3439, 0.7953, 0.77], ["O", 0.4221, 0.0448, 0.8468], ["O", 0.8226, 0.6799, 0.6556], ["Hf", 0.8487, 0.4559, 0.8054], ["Hf", 0.4131, 0.69, 0.7386], ["O", 0.9898, 0.4521, 0.8366], ["O", 0.5078, 0.4263, 0.7005], ["O", 0.8495, 0.1144, 0.9026], ["Hf", 0.6407, 0.6381, 0.6835], ["O", 0.6622, 0.4255, 0.9104], ["Hf", 0.3323, 0.496, 0.9351], ["Hf", 0.0259, 0.6203, 0.8676], ["O", 0.8048, 0.683, 0.7153], ["N", 0.605, 0.7766, 0.7095], ["Hf", 0.3377, 0.8088, 0.9331], ["O", 0.653, 0.8259, 0.653], ["Hf", 0.6578, 0.5466, 0.8749], ["La", 0.6243, 0.6507, 0.8111], ["La", 0.8968, 0.9629, 0.866], ["O", 0.8122, 0.0941, 0.8366], ["Hf", 0.1865, 0.6756, 0.6854], ["Hf", 0.6835, 0.0102, 0.9346], ["Hf", 0.4345, 0.6916, 0.8718], ["O", 0.1778, 0.1372, 0.8511], ["Hf", 0.9805, 0.1348, 0.6808], ["N", 0.8374, 0.1689, 0.9613], ["Hf", 0.7, 0.1866, 0.7453], ["O", 0.6679, 0.8516, 0.9619], ["O", 0.1733, 0.2566, 0.7108], ["O", 0.4966, 0.9816, 0.9619], ["O", 0.2718, 0.5125, 0.7628], ["O", 0.4889, 0.5297, 0.6503], ["O", 0.497, 0.0814, 0.76], ["N", 0.8636, 0.6793, 0.9603], ["N", 0.3351, 0.2131, 0.6564], ["O", 0.9302, 0.4098, 0.9026], ["O", 0.3402, 0.6988, 0.653], ["Hf", 0.4865, 0.2288, 0.6852], ["O", 0.0716, 0.829, 0.852], ["O", 0.1469, 0.8217, 0.6555], ["O", 0.5727, 0.7022, 0.7657], ["O", 0.2346, 0.7045, 0.8563], ["O", 0.3005, 0.4934, 0.8493], ["O", 0.0138, 0.9926, 0.9631], ["O", 0.3372, 0.6595, 0.9648], ["O", 0.029, 0.5351, 0.6525], ["O", 0.4781, 0.4862, 0.9626], ["O", 0.8017, 0.5976, 0.7785], ["O", 0.2713, 0.6225, 0.9104], ["O", 0.4765, 0.7596, 0.8268], ["Hf", 0.9181, 0.5942, 0.7392], ["Hf", 0.9921, 0.2949, 0.9304], ["N", 0.768, 0.2471, 0.7905], ["O", 0.5135, 0.8563, 0.906], ["O", 0.8183, 0.1395, 0.6539], ["N", 0.1232, 0.3147, 0.6547], ["Hf", 0.8755, 0.1068, 0.792], ["Hf", 0.3052, 0.9285, 0.7388], ["Hf", 0.3125, 0.3831, 0.6763], ["O", 0.3744, 0.2083, 0.8958], ["O", 0.5042, 0.4175, 0.8476], ["O", 0.6117, 0.1423, 0.9127], ["N", 0.9585, 0.9741, 0.7169], ["Hf", 0.9899, 0.8379, 0.6847], ["O", 0.7298, 0.0123, 0.7565], ["O", 0.9031, 0.2251, 0.7165], ["O", 0.2491, 0.9044, 0.9104], ["La", 0.0151, 0.8161, 0.8019], ["La", 0.5066, 0.9798, 0.8072], ["La", 0.7556, 0.2342, 0.8688], ["N", 0.0959, 0.7763, 0.7163], ["N", 0.8144, 0.5499, 0.8449], ["O", 0.9583, 0.6714, 0.9065], ["O", 0.3552, 0.1649, 0.9626]]}, "structure_after_r2scan": {"lattice_angstrom": [[9.228, 5.328, 0.0], [-9.228, 5.328, 0.0], [0.0, 0.0, 44.498]], "sites_fractional": [["Si", 0.0046, 0.5079, 0.6152], ["Si", 0.1627, 0.8337, 0.6174], ["Si", 0.9986, 0.998, 0.6167], ["Si", 0.154, 0.3283, 0.6166], ["Si", 0.3347, 0.6748, 0.616], ["Si", 0.3286, 0.1746, 0.6181], ["Si", 0.4937, 0.5029, 0.6139], ["Si", 0.6639, 0.8331, 0.6154], ["Si", 0.4942, 0.0045, 0.6149], ["Si", 0.6604, 0.3357, 0.6172], ["Si", 0.8299, 0.6683, 0.6166], ["Si", 0.8272, 0.1596, 0.6155], ["C", 0.1686, 0.6725, 0.6015], ["C", 0.3267, 0.0036, 0.603], ["C", 0.1618, 0.167, 0.6019], ["C", 0.325, 0.5007, 0.6024], ["C", 0.5, 0.8382, 0.6014], ["C", 0.4963, 0.3366, 0.6016], ["C", 0.6643, 0.6671, 0.6017], ["C", 0.8317, 0.9977, 0.6016], ["C", 0.6644, 0.1688, 0.6022], ["C", 0.8323, 0.5026, 0.6032], ["C", 0.9971, 0.8316, 0.6023], ["C", 0.9922, 0.3333, 0.6022], ["Si", 0.1674, 0.6682, 0.5592], ["Si", 0.3313, 0.0006, 0.56], ["Si", 0.1661, 0.1666, 0.5597], ["Si", 0.331, 0.4996, 0.5596], ["Si", 0.5001, 0.8342, 0.5592], ["Si", 0.4991, 0.3334, 0.5595], ["Si", 0.6669, 0.6667, 0.5591], ["Si", 0.8332, 0.9995, 0.5593], ["Si", 0.6666, 0.1672, 0.5596], ["Si", 0.833, 0.5004, 0.5599], ["Si", 0.9997, 0.8328, 0.5596], ["Si", 0.9984, 0.333, 0.5595], ["C", 0.1667, 0.5, 0.5453], ["C", 0.3333, 0.8333, 0.5453], ["C", 0.1667, 1.0, 0.5453], ["C", 0.3333, 0.3333, 0.5453], ["C", 0.5, 0.6667, 0.5453], ["C", 0.5, 0.1667, 0.5453], ["C", 0.6667, 0.5, 0.5453], ["C", 0.8333, 0.8333, 0.5453], ["C", 0.6667, 1.0, 0.5453], ["C", 0.8333, 0.3333, 0.5453], ["C", 0.0, 0.6667, 0.5453], ["C", 0.0, 0.1667, 0.5453], ["Si", 0.1667, 0.5, 0.5027], ["Si", 0.3333, 0.8333, 0.5027], ["Si", 0.1667, 1.0, 0.5027], ["Si", 0.3333, 0.3333, 0.5027], ["Si", 0.5, 0.6667, 0.5027], ["Si", 0.5, 0.1667, 0.5027], ["Si", 0.6667, 0.5, 0.5027], ["Si", 0.8333, 0.8333, 0.5027], ["Si", 0.6667, 1.0, 0.5027], ["Si", 0.8333, 0.3333, 0.5027], ["Si", 0.0, 0.6667, 0.5027], ["Si", 0.0, 0.1667, 0.5027], ["C", 0.1667, 0.6667, 0.4885], ["C", 0.3333, 0.0, 0.4885], ["C", 0.1667, 0.1667, 0.4885], ["C", 0.3333, 0.5, 0.4885], ["C", 0.5, 0.8333, 0.4885], ["C", 0.5, 0.3333, 0.4885], ["C", 0.6667, 0.6667, 0.4885], ["C", 0.8333, 0.0, 0.4885], ["C", 0.6667, 0.1667, 0.4885], ["C", 0.8333, 0.5, 0.4885], ["C", 0.0, 0.8333, 0.4885], ["C", 0.0, 0.3333, 0.4885], ["Si", 0.1667, 0.6667, 0.4461], ["Si", 0.3333, 0.0, 0.4461], ["Si", 0.1667, 0.1667, 0.4461], ["Si", 0.3333, 0.5, 0.4461], ["Si", 0.5, 0.8333, 0.4461], ["Si", 0.5, 0.3333, 0.4461], ["Si", 0.6667, 0.6667, 0.4461], ["Si", 0.8333, 0.0, 0.4461], ["Si", 0.6667, 0.1667, 0.4461], ["Si", 0.8333, 0.5, 0.4461], ["Si", 0.0, 0.8333, 0.4461], ["Si", 0.0, 0.3333, 0.4461], ["C", 1.0, 0.5, 0.4321], ["C", 0.1667, 0.8333, 0.4321], ["C", 0.0, 0.0, 0.4321], ["C", 0.1667, 0.3333, 0.4321], ["C", 0.3333, 0.6667, 0.4321], ["C", 0.3333, 0.1667, 0.4321], ["C", 0.5, 0.5, 0.4321], ["C", 0.6667, 0.8333, 0.4321], ["C", 0.5, 1.0, 0.4321], ["C", 0.6667, 0.3333, 0.4321], ["C", 0.8333, 0.6667, 0.4321], ["C", 0.8333, 0.1667, 0.4321], ["Si", 1.0, 0.5, 0.3895], ["Si", 0.1667, 0.8333, 0.3895], ["Si", 0.0, 0.0, 0.3895], ["Si", 0.1667, 0.3333, 0.3895], ["Si", 0.3333, 0.6667, 0.3895], ["Si", 0.3333, 0.1667, 0.3895], ["Si", 0.5, 0.5, 0.3895], ["Si", 0.6667, 0.8333, 0.3895], ["Si", 0.5, 1.0, 0.3895], ["Si", 0.6667, 0.3333, 0.3895], ["Si", 0.8333, 0.6667, 0.3895], ["Si", 0.8333, 0.1667, 0.3895], ["C", 0.1667, 0.6667, 0.3753], ["C", 0.3333, 0.0, 0.3753], ["C", 0.1667, 0.1667, 0.3753], ["C", 0.3333, 0.5, 0.3753], ["C", 0.5, 0.8333, 0.3753], ["C", 0.5, 0.3333, 0.3753], ["C", 0.6667, 0.6667, 0.3753], ["C", 0.8333, 0.0, 0.3753], ["C", 0.6667, 0.1667, 0.3753], ["C", 0.8333, 0.5, 0.3753], ["C", 0.0, 0.8333, 0.3753], ["C", 0.0, 0.3333, 0.3753], ["H", 0.1667, 0.6667, 0.3513], ["H", 0.3333, 0.0, 0.3513], ["H", 0.1667, 0.1667, 0.3513], ["H", 0.3333, 0.5, 0.3513], ["H", 0.5, 0.8333, 0.3513], ["H", 0.5, 0.3333, 0.3513], ["H", 0.6667, 0.6667, 0.3513], ["H", 0.8333, 0.0, 0.3513], ["H", 0.6667, 0.1667, 0.3513], ["H", 0.8333, 0.5, 0.3513], ["H", 0.0, 0.8333, 0.3513], ["H", 0.0, 0.3333, 0.3513], ["Si", 0.0022, 0.4946, 0.9995], ["Si", 0.1719, 0.8306, 0.0007], ["Si", 0.0052, 0.9976, 0.9995], ["Si", 0.1688, 0.3342, 0.0007], ["Si", 0.3379, 0.6648, 0.0016], ["Si", 0.3386, 0.1654, 0.9993], ["Si", 0.5016, 0.4972, 0.9995], ["Si", 0.6716, 0.8347, 0.9986], ["Si", 0.5019, 0.9963, 1.0], ["Si", 0.6697, 0.3334, 0.0011], ["Si", 0.8413, 0.669, 0.9982], ["Si", 0.8386, 0.1664, 0.9997], ["C", 0.1686, 0.6626, 0.0137], ["C", 0.3368, 0.9983, 0.0139], ["C", 0.1712, 0.1673, 0.013], ["C", 0.3365, 0.4987, 0.0146], ["C", 0.5037, 0.8324, 0.0142], ["C", 0.5029, 0.3326, 0.0142], ["C", 0.6705, 0.6663, 0.0121], ["C", 0.838, 0.999, 0.0136], ["C", 0.6685, 0.1646, 0.0134], ["C", 0.8376, 0.4997, 0.0137], ["C", 0.0058, 0.8325, 0.0143], ["C", 0.0026, 0.332, 0.0147], ["Si", 0.1663, 0.6655, 0.0566], ["Si", 0.3339, 0.9998, 0.0565], ["Si", 0.1674, 0.1668, 0.0561], ["Si", 0.3339, 0.4997, 0.0568], ["Si", 0.5009, 0.8333, 0.0566], ["Si", 0.5003, 0.3333, 0.0565], ["Si", 0.6675, 0.6668, 0.0556], ["Si", 0.8342, 0.9996, 0.0561], ["Si", 0.6666, 0.1659, 0.0563], ["Si", 0.8343, 0.5003, 0.0563], ["Si", 0.0007, 0.833, 0.0564], ["Si", 0.0002, 0.333, 0.0568], ["C", 0.1667, 0.5, 0.0706], ["C", 0.3333, 0.8333, 0.0706], ["C", 0.1667, 1.0, 0.0706], ["C", 0.3333, 0.3333, 0.0706], ["C", 0.5, 0.6667, 0.0706], ["C", 0.5, 0.1667, 0.0706], ["C", 0.6667, 0.5, 0.0706], ["C", 0.8333, 0.8333, 0.0706], ["C", 0.6667, 1.0, 0.0706], ["C", 0.8333, 0.3333, 0.0706], ["C", 0.0, 0.6667, 0.0706], ["C", 0.0, 0.1667, 0.0706], ["Si", 0.1667, 0.5, 0.1132], ["Si", 0.3333, 0.8333, 0.1132], ["Si", 0.1667, 1.0, 0.1132], ["Si", 0.3333, 0.3333, 0.1132], ["Si", 0.5, 0.6667, 0.1132], ["Si", 0.5, 0.1667, 0.1132], ["Si", 0.6667, 0.5, 0.1132], ["Si", 0.8333, 0.8333, 0.1132], ["Si", 0.6667, 1.0, 0.1132], ["Si", 0.8333, 0.3333, 0.1132], ["Si", 0.0, 0.6667, 0.1132], ["Si", 0.0, 0.1667, 0.1132], ["C", 0.1667, 0.6667, 0.1273], ["C", 0.3333, 0.0, 0.1273], ["C", 0.1667, 0.1667, 0.1273], ["C", 0.3333, 0.5, 0.1273], ["C", 0.5, 0.8333, 0.1273], ["C", 0.5, 0.3333, 0.1273], ["C", 0.6667, 0.6667, 0.1273], ["C", 0.8333, 0.0, 0.1273], ["C", 0.6667, 0.1667, 0.1273], ["C", 0.8333, 0.5, 0.1273], ["C", 0.0, 0.8333, 0.1273], ["C", 0.0, 0.3333, 0.1273], ["Si", 0.1667, 0.6667, 0.1698], ["Si", 0.3333, 0.0, 0.1698], ["Si", 0.1667, 0.1667, 0.1698], ["Si", 0.3333, 0.5, 0.1698], ["Si", 0.5, 0.8333, 0.1698], ["Si", 0.5, 0.3333, 0.1698], ["Si", 0.6667, 0.6667, 0.1698], ["Si", 0.8333, 0.0, 0.1698], ["Si", 0.6667, 0.1667, 0.1698], ["Si", 0.8333, 0.5, 0.1698], ["Si", 0.0, 0.8333, 0.1698], ["Si", 0.0, 0.3333, 0.1698], ["C", 1.0, 0.5, 0.1838], ["C", 0.1667, 0.8333, 0.1838], ["C", 0.0, 0.0, 0.1838], ["C", 0.1667, 0.3333, 0.1838], ["C", 0.3333, 0.6667, 0.1838], ["C", 0.3333, 0.1667, 0.1838], ["C", 0.5, 0.5, 0.1838], ["C", 0.6667, 0.8333, 0.1838], ["C", 0.5, 1.0, 0.1838], ["C", 0.6667, 0.3333, 0.1838], ["C", 0.8333, 0.6667, 0.1838], ["C", 0.8333, 0.1667, 0.1838], ["Si", 1.0, 0.5, 0.2263], ["Si", 0.1667, 0.8333, 0.2263], ["Si", 0.0, 0.0, 0.2263], ["Si", 0.1667, 0.3333, 0.2263], ["Si", 0.3333, 0.6667, 0.2263], ["Si", 0.3333, 0.1667, 0.2263], ["Si", 0.5, 0.5, 0.2263], ["Si", 0.6667, 0.8333, 0.2263], ["Si", 0.5, 1.0, 0.2263], ["Si", 0.6667, 0.3333, 0.2263], ["Si", 0.8333, 0.6667, 0.2263], ["Si", 0.8333, 0.1667, 0.2263], ["C", 0.1667, 0.6667, 0.2405], ["C", 0.3333, 0.0, 0.2405], ["C", 0.1667, 0.1667, 0.2405], ["C", 0.3333, 0.5, 0.2405], ["C", 0.5, 0.8333, 0.2405], ["C", 0.5, 0.3333, 0.2405], ["C", 0.6667, 0.6667, 0.2405], ["C", 0.8333, 0.0, 0.2405], ["C", 0.6667, 0.1667, 0.2405], ["C", 0.8333, 0.5, 0.2405], ["C", 0.0, 0.8333, 0.2405], ["C", 0.0, 0.3333, 0.2405], ["H", 0.1667, 0.6667, 0.2646], ["H", 0.3333, 0.0, 0.2646], ["H", 0.1667, 0.1667, 0.2646], ["H", 0.3333, 0.5, 0.2646], ["H", 0.5, 0.8333, 0.2646], ["H", 0.5, 0.3333, 0.2646], ["H", 0.6667, 0.6667, 0.2646], ["H", 0.8333, 0.0, 0.2646], ["H", 0.6667, 0.1667, 0.2646], ["H", 0.8333, 0.5, 0.2646], ["H", 0.0, 0.8333, 0.2646], ["H", 0.0, 0.3333, 0.2646], ["N", 0.3736, 0.8149, 0.709], ["O", 0.4772, 0.5304, 0.9005], ["Hf", 0.1326, 0.0921, 0.7441], ["Hf", 0.7694, 0.8368, 0.7432], ["O", 0.0226, 0.5065, 0.7728], ["Hf", 0.3191, 0.3412, 0.8715], ["O", 0.1671, 0.3526, 0.9635], ["O", 0.0652, 0.9892, 0.9037], ["N", 0.8625, 0.8849, 0.789], ["O", 0.7565, 0.3772, 0.7288], ["O", 0.2836, 0.5302, 0.7051], ["La", 0.8431, 0.3414, 0.679], ["O", 0.6085, 0.101, 0.7013], ["N", 0.997, 0.9851, 0.655], ["Hf", 0.5425, 0.8971, 0.6799], ["O", 0.9952, 0.478, 0.9616], ["O", 0.4866, 0.0092, 0.6516], ["N", 0.649, 0.3337, 0.6552], ["O", 0.3089, 0.0938, 0.7179], ["O", 0.0369, 0.5028, 0.7134], ["La", 0.2357, 0.5651, 0.8098], ["Hf", 0.5075, 0.2295, 0.931], ["O", 0.1872, 0.8271, 0.9631], ["Hf", 0.1035, 0.3767, 0.7384], ["Hf", 0.0414, 0.8533, 0.9357], ["O", 0.1885, 0.3373, 0.908], ["N", 0.6849, 0.7363, 0.8647], ["O", 0.1909, 0.9711, 0.7702], ["Hf", 0.2431, 0.0136, 0.8723], ["N", 0.0597, 0.2091, 0.77], ["Hf", 0.8435, 0.5049, 0.9373], ["O", 0.6732, 0.3419, 0.9638], ["O", 0.3395, 0.7819, 0.7703], ["O", 0.4066, 0.0339, 0.8466], ["O", 0.8242, 0.6758, 0.6552], ["Hf", 0.8614, 0.4289, 0.8041], ["Hf", 0.4165, 0.6808, 0.7386], ["O", 0.9808, 0.414, 0.8382], ["O", 0.5089, 0.4154, 0.7007], ["O", 0.8556, 0.1192, 0.9035], ["Hf", 0.6417, 0.6235, 0.6835], ["O", 0.6608, 0.4155, 0.9105], ["Hf", 0.341, 0.5009, 0.9355], ["Hf", 0.007, 0.5899, 0.8667], ["O", 0.8071, 0.6726, 0.7151], ["N", 0.605, 0.7638, 0.7089], ["Hf", 0.3431, 0.8104, 0.9319], ["O", 0.6539, 0.8207, 0.6524], ["Hf", 0.6776, 0.5473, 0.8758], ["La", 0.6487, 0.6506, 0.8101], ["La", 0.9106, 0.9688, 0.8669], ["O", 0.8048, 0.0752, 0.8367], ["Hf", 0.1866, 0.6674, 0.6852], ["Hf", 0.6893, 0.0133, 0.9357], ["Hf", 0.477, 0.7009, 0.8733], ["O", 0.1842, 0.156, 0.8523], ["Hf", 0.9834, 0.1302, 0.6811], ["N", 0.8445, 0.1731, 0.9614], ["Hf", 0.7003, 0.1729, 0.7442], ["O", 0.6705, 0.852, 0.962], ["O", 0.1708, 0.2531, 0.7128], ["O", 0.5005, 0.9842, 0.9618], ["O", 0.2849, 0.4996, 0.7625], ["O", 0.4847, 0.522, 0.6509], ["O", 0.497, 0.0688, 0.7585], ["N", 0.8662, 0.6761, 0.96], ["N", 0.3355, 0.2046, 0.6564], ["O", 0.9345, 0.4128, 0.9024], ["O", 0.3477, 0.7043, 0.653], ["Hf", 0.4864, 0.2145, 0.6841], ["O", 0.0537, 0.8624, 0.8517], ["O", 0.1473, 0.8167, 0.6553], ["O", 0.5774, 0.6901, 0.766], ["O", 0.1625, 0.7015, 0.8374], ["O", 0.3107, 0.5086, 0.8534], ["O", 0.0161, 0.987, 0.9633], ["O", 0.3411, 0.6629, 0.9641], ["O", 0.0303, 0.5286, 0.6521], ["O", 0.4811, 0.4838, 0.9629], ["O", 0.8344, 0.5893, 0.7798], ["O", 0.2862, 0.6306, 0.9083], ["O", 0.4813, 0.7629, 0.8296], ["Hf", 0.9194, 0.578, 0.7384], ["Hf", 0.9994, 0.2987, 0.9307], ["N", 0.7532, 0.2217, 0.7911], ["O", 0.5275, 0.8614, 0.9056], ["O", 0.8251, 0.1363, 0.6532], ["N", 0.1288, 0.3099, 0.6551], ["Hf", 0.8704, 0.0864, 0.7921], ["Hf", 0.3059, 0.9209, 0.7382], ["Hf", 0.3128, 0.3746, 0.6785], ["O", 0.3762, 0.2062, 0.8966], ["O", 0.517, 0.4251, 0.8484], ["O", 0.6094, 0.1363, 0.9128], ["N", 0.9623, 0.968, 0.7168], ["Hf", 0.9926, 0.8322, 0.6846], ["O", 0.7297, 0.9991, 0.7561], ["O", 0.9008, 0.2173, 0.7172], ["O", 0.2354, 0.8792, 0.9071], ["La", 0.0434, 0.8076, 0.8038], ["La", 0.4974, 0.9738, 0.8071], ["La", 0.7533, 0.2188, 0.8683], ["N", 0.0955, 0.765, 0.7164], ["N", 0.8202, 0.5345, 0.844], ["O", 0.9315, 0.6633, 0.9033], ["O", 0.3561, 0.1628, 0.9629]]}, "definitions": "The barrier for holes is the channel's valence edge less the insulator's, and that for electrons is the insulator's conduction edge less the channel's. By our own rule, the glass's valence edge passes over one filled level for every 20 anions, which in oxides usually puts it 0.2 to 0.7 eV under the highest, and with nitrogen can put it further. Its conduction edge passes over up to as many empty levels that are spread over fewer than ten atoms.", "run_times": ["r²SCAN and HSE06 on the channel's crystal (8 atoms): 8 s on 16 vCPUs (Intel Xeon).", "melt, quench and vibrations of the glass with PET-MAD, 6 runs (98 atoms): 1,783 to 2,175 s each on 4 vCPUs (AMD EPYC).", "r²SCAN relaxation of the glass in the DFT code, 6 runs (98 atoms): 280 to 659 s each on 16 vCPUs (AMD EPYC, Intel Xeon).", "levels of the glass in the DFT code, once with HSE06 and twice with dielectric-dependent PBE0, 6 runs (98 atoms): 668 to 1,405 s each on 16 vCPUs (AMD EPYC, Intel Xeon).", "melt and quench of the insulator on the channel with PET-MAD, 10 runs (274 atoms): 1,277 to 2,899 s each on 16 vCPUs (AMD EPYC).", "r²SCAN relaxation of the stack in the DFT code, 10 runs (370 atoms): 274 to 670 s each on 16 vCPUs (AMD EPYC, Intel Xeon)."]}